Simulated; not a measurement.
{"formula": "Y2CoS", "space_group": "Cmcm", "property": "altermagnetism and spin splitting", "method": {"name": "r²SCAN", "program": "dft", "known_error": "Its classing of a given order agreed with a second analysis for all 137 antiferromagnets in our tests, so it is as sure as the calculated order and structure."}, "notes": ["The remaining notes are on the crystal's structure and ground state.", "r²SCAN can give a metal moments that are too large, or that the real one lacks, and can choose the wrong order."], "values": {"is_altermagnet": false, "largest_spin_moment_within_a_sphere_μB": 1.51}, "structure": {"cell": {"a": 3.949, "b": 22.398, "c": 3.87}, "sites": [["Y", "4c", 0, 0.0679, 0.25], ["Y", "4c", 0, 0.3139, 0.25], ["Co", "4c", 0, 0.4747, 0.25], ["S", "4c", 0, 0.1921, 0.25]], "relaxed_in": "r²SCAN", "starting_structure": "a calculated one from the Alexandria database"}, "ground_state": {"method": "r²SCAN", "program": "dft", "energy_above_hull_meV_per_atom": 0, "magnetic_order": "antiferromagnetic"}, "notes_on_the_results": {"notes": ["In the calculated order, spins are parallel out to 3.87 Å, and opposed in all of the Co–Co pairs at 3.95 Å and in all at 4.54 Å. The real crystal's pattern can be another.", "It isn't an altermagnet, since a translation takes one spin's atoms to the other's, which makes the two spins' bands the same at every k-point. None of the orders that were searched is one."]}}